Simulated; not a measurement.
{"formula": "AuGaSn3", "space_group": "C2/c", "property": "Bader charges", "method": {"name": "r²SCAN, with Bader's analysis of the density", "program": "our DFT code", "known_error": "In our tests on over 100 crystals, our DFT code's and VASP's mean charges of an element differed by 0.01 e in the median, and by about 0.3 e at most, in perchlorates, where our DFT code's match a calculation with all the electrons."}, "notes": ["Sites are numbered by element in the order of the structure's list, and are given only where an element's atoms differ by 0.05 e or more.", "A Bader charge is not an oxidation state: in a salt it's usually smaller, and in an alloy it also counts how the atoms share the space.", "Our own script averages the atoms' charges, and gives any maximum of the density on a bond between two like atoms of a non-metal or metalloid to those atoms.", "Electrons between the atoms, as in an electride, count as an atom's unless the density has a maximum there.", "The values leave out spin–orbit coupling.", "The remaining notes are on the crystal's structure and ground state.", "r²SCAN puts grey tin, the reference for Sn, about 0.1 eV per atom too far below white tin, the metal (against the real difference in Mehl et al., arXiv:2010.07168). So a metal's formation energy can be about 0.1 eV too high for each Sn atom, as our fit to measured intermetallics also finds, with a wide scatter. That changes its energy above the hull only where elemental Sn is a competing phase."], "structure": {"cell": {"a": 12.166, "b": 6.666, "c": 12.371, "beta": 106.23}, "sites": [["Au", "4c", 0.25, 0.25, 0], ["Au", "4e", 0, 0.2401, 0.25], ["Ga", "8f", 0.1065, 0.0705, 0.6679], ["Sn", "8f", 0.0291, 0.2768, 0.0225], ["Sn", "8f", 0.1529, 0.4269, 0.7928], ["Sn", "8f", 0.218, 0.1192, 0.3917]], "relaxed_in": "r²SCAN", "starting_structure": "a calculated one from the Alexandria database"}, "values": {"mean_charges_e": {"Au": -0.94, "Ga": 0.04, "Sn": 0.3}, "charges_of_unlike_sites_e": {"Sn1": 0.29, "Sn2": 0.28, "Sn3": 0.33}, "mean_basin_volumes_Å3": {"Au": 25.1, "Ga": 19.9, "Sn": 25.1}}, "ground_state": {"method": "r²SCAN", "program": "our DFT code", "energy_above_hull_meV_per_atom": 123, "magnetic_order": "none"}, "run_times": {"this_property": ["Our DFT code, r²SCAN single point with Bader charges (20 atoms, 192 k-points): 46 s on 16 vCPUs (Intel Xeon)."]}}